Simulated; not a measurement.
{"material": "amorphous SiO₂/largely crystalline HfO₂ with an oxide layer of 50% Ba and 50% In, at 3.6×10¹⁴ cations/cm²", "family": "thinner and thicker dipole layers between amorphous silica and largely crystalline hafnia", "design": {"dopant": "Ba", "codopant": "In", "share": 50, "cations": 4}, "added_cations_1e14_per_cm2": {"Ba": 1.81, "In": 1.81}, "method": "Learned potentials made this structure. NEP89 quenched the two films, and PET-MAD relaxed them, and then, with every mass set to 25 u, melted the middle of the stack at 5000 K, held it at 3200 K for 4.5 ps, cooled it to 1400 K in 9 ps and then to 100 K, and relaxed it. r²SCAN at 500 eV (PAW, Γ point, dipole correction) then relaxed it for up to 12 steps, towards 0.12 eV/Å. Atoms tagged 0 stayed where the potentials put them, and those tagged 2 moved as one body. The undoped stacks' and crystalline oxides' values were calculated beforehand in the DFT code, with the same PAW files. A threshold shift is the vacuum step of a blank, which is the same stack with a layer of HfO₂, less this stack's. The blank's layer has as many cations as this one. What HSE06 adds to the blank is taken from a blank with eight. No cell was tested for whether bonds still join the silica to the hafnia.", "check_against_measurements": "At this dose the method failed its check. With La, Al and Y, mean shifts from the blank were 0.165 V off, where predicting no shift gives 0.166, though the three came out in the measured order. From the stack with no layer, which wasn't the check's zero, they were 0.05 V off. The measured values were interpolated or scaled from other doses, and the other elements and quantities are unchecked at this one. No measured shift was compared for Ba. No measured shift was compared for In.", "limits": "There is no silicon channel, gate metal or fixed charge, and the layer was put at the interface by hand. The potentials have no explicit long-range electrostatics. PET-MAD's energies favour large dipoles more than r²SCAN's do, so it probably exaggerates differences between layers. The slab's free faces can set its gap. The melt's height is fixed by an assumed volume for each oxide, which the added thickness mostly repeats.", "note": "This is one small glass. Its step scatters from glass to glass by 0.6 to 1.2 V, depending on the layer, so only the mean of many is a prediction. A state's shares are as the DFT code divides it among the atoms, and another division would give other shares.", "zero_of_the_shifts": "The blank only adds HfO₂ to HfO₂, which should shift nothing, yet its vacuum step lies 0.21 ± 0.05 V from that of the stack with no layer, for an unknown cause. So the zero of these shifts is unsure by about that much, and those from the blank were mostly more negative than the measured ones.", "threshold_shift_of_all_cells_V": {"mean": -0.468, "standard_error": 0.082, "cells": 128, "mean_from_the_stack_with_no_layer": -0.255}, "r2SCAN": {"vacuum_step_hafnia_less_silica_eV": -3.151, "slab_gap_eV": 2.443, "highest_filled_state_shares": {"Si": 0.04, "O": 0.93, "Hf": 0.0, "Ba": 0.03, "In": 0.0}, "lowest_empty_state_shares": {"Si": 0.0, "O": 0.39, "Hf": 0.61, "Ba": 0.0, "In": 0.0}, "threshold_shift_V": 1.97, "largest_force_left_eV_per_angstrom": 0.048, "dopants": {"Ba": {"effective_coordination_number": 5.25, "oxygen_bond_angstrom": 2.701, "share_of_its_oxygens_on_Si": 0.82, "share_of_its_oxygens_on_Hf": 0.45}, "In": {"effective_coordination_number": 4.22, "oxygen_bond_angstrom": 2.091, "share_of_its_oxygens_on_Si": 0.71, "share_of_its_oxygens_on_Hf": 0.29}}, "Si_O_Si_bridges": 41, "oxygens_on_one_Si": 14, "O_O_bonds": 0}, "structure_from_the_learned_potentials": {"cell_angstrom": [10.5, 10.5, 28.0], "elements": "Si O O O O O O O O O Si Si O Si O O O O O Si O O Si Si Si O O Si O O O O O Si Si Si Si O O O Si O Si O O Si O Si O O O O O O O Si Si O O Si O Si Si O O Si O O O O O Si Hf Hf O Hf Hf O O O Hf O Hf O O O O O O O O O O O Hf Hf O O O O O O O O O O O Hf O O O Hf O Hf Hf O Hf O O Hf O Hf Hf O O Hf O O Hf O O Hf Hf O Hf O O O Hf O Hf O O Hf O Ba O In In O Ba O O", "tags": "010010000000111110100001100110100011110101010110101010110010011000011110111212122212222222211122112221121221121212111212122211122111212111121221111111111", "positions_angstrom": [[1.001, 0.464, 6.418], [0.56, 9.191, 10.222], [0.733, 9.462, 5.791], [10.414, 1.648, 6.076], [2.636, 10.233, 11.237], [9.079, 9.995, 8.755], [3.467, 5.588, 7.63], [7.79, 6.24, 5.43], [2.524, 7.428, 5.804], [0.857, 7.606, 7.742], [3.625, 1.691, 6.881], [9.263, 5.832, 6.012], [3.614, 8.811, 15.419], [4.39, 7.417, 15.691], [5.837, 3.72, 12.426], [8.456, 3.525, 12.912], [7.624, 5.395, 14.442], [1.061, 4.887, 7.979], [0.72, 9.588, 12.872], [0.24, 6.236, 8.372], [2.949, 3.075, 7.368], [9.174, 3.035, 8.109], [0.988, 7.881, 6.14], [8.948, 4.919, 13.651], [0.514, 2.222, 11.415], [4.939, 6.402, 5.481], [7.831, 2.153, 6.052], [10.151, 0.151, 13.541], [0.032, 6.214, 9.978], [4.55, 7.909, 7.562], [4.496, 1.423, 10.552], [6.599, 3.22, 8.109], [0.977, 0.293, 8.023], [2.572, 4.368, 8.242], [7.195, 2.873, 12.061], [0.058, 10.429, 9.306], [9.689, 5.101, 10.824], [7.358, 9.081, 10.615], [10.41, 6.859, 5.42], [5.676, 8.499, 12.459], [3.802, 6.824, 6.597], [7.552, 2.555, 10.476], [9.294, 2.764, 6.486], [8.381, 4.765, 9.887], [5.089, 1.95, 6.214], [5.833, 8.507, 10.866], [2.908, 4.257, 9.775], [7.906, 3.385, 9.086], [10.309, 1.551, 12.727], [3.947, 0.714, 8.115], [4.782, 9.413, 10.024], [9.305, 6.053, 7.636], [0.041, 1.29, 10.178], [6.349, 5.993, 7.592], [0.059, 3.748, 11.111], [3.324, 1.117, 11.679], [7.565, 9.588, 9.085], [6.233, 4.165, 5.655], [2.128, 7.645, 11.909], [6.339, 5.727, 5.985], [6.504, 0.295, 8.86], [4.931, 0.399, 9.36], [1.554, 9.074, 11.518], [2.498, 0.951, 5.97], [7.126, 8.416, 8.066], [6.422, 2.822, 6.522], [9.533, 4.225, 5.76], [9.392, 5.778, 12.294], [5.709, 7.116, 9.951], [2.127, 2.244, 11.642], [3.601, 6.195, 14.917], [5.906, 7.376, 8.297], [1.563, 2.812, 18.353], [8.684, 3.109, 18.476], [3.95, 0.99, 13.141], [8.731, 6.929, 22.152], [5.422, 7.93, 18.551], [1.727, 8.183, 20.567], [3.39, 9.117, 18.821], [1.73, 0.208, 20.762], [3.48, 9.595, 21.051], [5.229, 8.183, 20.569], [7.162, 5.822, 16.282], [10.483, 5.779, 22.575], [3.48, 2.972, 22.522], [8.73, 5.456, 20.765], [10.48, 8.219, 22.524], [5.228, 2.932, 20.566], [6.976, 2.971, 22.521], [6.979, 8.221, 22.527], [3.481, 0.532, 22.576], [0.115, 0.397, 15.094], [3.461, 3.8, 18.629], [5.346, 9.257, 17.111], [3.48, 4.344, 21.051], [10.48, 9.594, 21.053], [1.669, 6.436, 16.944], [6.251, 0.574, 15.166], [10.48, 2.97, 22.52], [6.979, 0.532, 22.58], [1.73, 2.934, 20.566], [7.005, 9.352, 18.959], [0.01, 4.174, 18.87], [3.48, 5.781, 22.578], [8.944, 6.934, 16.549], [8.729, 8.183, 20.569], [5.232, 0.208, 20.761], [0.094, 0.092, 17.022], [1.522, 3.917, 16.727], [5.229, 5.458, 20.762], [6.82, 1.453, 12.745], [6.979, 9.594, 21.055], [3.883, 3.357, 15.192], [1.731, 6.928, 22.149], [5.398, 3.02, 18.317], [10.184, 5.121, 14.75], [6.765, 0.153, 17.015], [8.729, 0.207, 20.766], [7.031, 6.833, 18.252], [5.23, 1.679, 22.149], [8.61, 4.327, 16.931], [8.73, 1.679, 22.151], [5.229, 6.929, 22.151], [6.978, 5.782, 22.575], [1.527, 9.134, 16.857], [3.461, 10.144, 17.033], [2.035, 1.066, 17.474], [10.48, 0.531, 22.576], [1.731, 1.68, 22.149], [4.188, 6.854, 17.313], [10.491, 9.34, 18.869], [1.512, 7.864, 18.407], [6.978, 4.345, 21.051], [7.214, 1.853, 17.934], [10.481, 4.344, 21.05], [4.786, 1.208, 17.558], [6.97, 4.101, 19.059], [8.658, 9.77, 16.991], [8.719, 8.094, 18.317], [1.732, 5.458, 20.759], [10.395, 5.406, 16.902], [3.476, 8.222, 22.521], [8.729, 2.933, 20.567], [3.431, 4.782, 16.39], [5.53, 4.472, 16.902], [3.832, 5.441, 11.59], [5.981, 7.272, 15.5], [6.771, 10.005, 13.387], [5.193, 2.336, 14.0], [10.175, 1.756, 18.084], [1.201, 7.493, 14.329], [10.31, 6.8, 18.625], [8.767, 9.861, 13.572]]}, "structure_after_r2SCAN": {"cell_angstrom": [10.5, 10.5, 28.0], "elements": "Si O O O O O O O O O Si Si O Si O O O O O Si O O Si Si Si O O Si O O O O O Si Si Si Si O O O Si O Si O O Si O Si O O O O O O O Si Si O O Si O Si Si O O Si O O O O O Si Hf Hf O Hf Hf O O O Hf O Hf O O O O O O O O O O O Hf Hf O O O O O O O O O O O Hf O O O Hf O Hf Hf O Hf O O Hf O Hf Hf O O Hf O O Hf O O Hf Hf O Hf O O O Hf O Hf O O Hf O Ba O In In O Ba O O", "tags": "010010000000111110100001100110100011110101010110101010110010011000011110111212122212222222211122112221121221121212111212122211122111212111121221111111111", "positions_angstrom": [[1.001, 0.464, 6.418], [0.468, 9.138, 10.201], [0.733, 9.462, 5.791], [10.414, 1.648, 6.076], [2.577, 10.213, 10.938], [9.079, 9.995, 8.755], [3.467, 5.588, 7.63], [7.79, 6.24, 5.43], [2.524, 7.428, 5.804], [0.857, 7.606, 7.742], [3.625, 1.691, 6.881], [9.263, 5.832, 6.012], [3.218, 8.434, 15.122], [4.007, 7.048, 15.369], [5.732, 3.519, 12.378], [8.363, 3.356, 12.779], [7.402, 5.246, 14.177], [1.061, 4.887, 7.979], [0.867, 9.605, 12.808], [0.24, 6.236, 8.372], [2.949, 3.075, 7.368], [9.174, 3.035, 8.109], [0.988, 7.881, 6.14], [8.765, 4.758, 13.486], [0.5, 2.203, 11.358], [4.939, 6.402, 5.481], [7.831, 2.153, 6.052], [10.161, 0.069, 13.365], [0.011, 6.208, 9.978], [4.55, 7.909, 7.562], [4.501, 1.402, 10.53], [6.599, 3.22, 8.109], [0.977, 0.293, 8.023], [2.572, 4.368, 8.242], [7.096, 2.707, 11.96], [0.052, 10.41, 9.286], [9.668, 5.072, 10.769], [7.327, 9.06, 10.617], [10.41, 6.859, 5.42], [5.63, 8.346, 12.403], [3.802, 6.824, 6.597], [7.528, 2.484, 10.404], [9.294, 2.764, 6.486], [8.333, 4.757, 9.885], [5.089, 1.95, 6.214], [5.802, 8.446, 10.822], [2.897, 4.244, 9.776], [7.906, 3.385, 9.086], [10.284, 1.518, 12.658], [3.947, 0.714, 8.115], [4.787, 9.384, 9.989], [9.305, 6.053, 7.636], [0.014, 1.277, 10.138], [6.349, 5.993, 7.592], [0.042, 3.734, 11.088], [3.261, 1.031, 11.55], [7.565, 9.588, 9.085], [6.233, 4.165, 5.655], [2.131, 7.605, 11.778], [6.339, 5.727, 5.985], [6.504, 0.295, 8.86], [4.935, 0.379, 9.336], [1.575, 9.041, 11.397], [2.498, 0.951, 5.97], [7.126, 8.416, 8.066], [6.422, 2.822, 6.522], [9.533, 4.225, 5.76], [9.294, 5.714, 12.238], [5.7, 7.064, 9.926], [2.108, 2.194, 11.594], [3.222, 5.828, 14.589], [5.906, 7.376, 8.297], [1.192, 2.454, 18.062], [8.301, 2.77, 18.16], [3.816, 0.713, 13.013], [8.342, 6.525, 21.836], [5.029, 7.58, 18.219], [1.338, 7.78, 20.252], [3.022, 8.746, 18.496], [1.342, -0.195, 20.446], [3.091, 9.192, 20.735], [4.841, 7.78, 20.254], [6.808, 5.486, 16.005], [10.094, 5.376, 22.26], [3.091, 2.569, 22.207], [8.341, 5.053, 20.45], [10.091, 7.815, 22.208], [4.839, 2.529, 20.25], [6.587, 2.568, 22.206], [6.59, 7.818, 22.211], [3.092, 0.129, 22.26], [-0.114, 0.31, 14.963], [3.096, 3.44, 18.35], [4.972, 8.909, 16.78], [3.091, 3.94, 20.735], [10.091, 9.19, 20.738], [1.323, 6.1, 16.668], [6.135, 0.298, 14.93], [10.092, 2.567, 22.205], [6.59, 0.128, 22.265], [1.342, 2.53, 20.25], [6.614, 8.983, 18.654], [-0.374, 3.824, 18.58], [3.092, 5.378, 22.263], [8.581, 6.604, 16.299], [8.34, 7.78, 20.254], [4.843, -0.196, 20.446], [-0.271, -0.237, 16.802], [1.166, 3.562, 16.456], [4.84, 5.054, 20.447], [6.755, 1.261, 12.592], [6.591, 9.191, 20.74], [3.566, 2.973, 14.961], [1.343, 6.525, 21.834], [5.024, 2.665, 17.99], [9.965, 4.873, 14.595], [6.417, -0.204, 16.777], [8.34, -0.196, 20.451], [6.646, 6.486, 17.945], [4.842, 1.276, 21.834], [8.252, 3.981, 16.616], [8.341, 1.276, 21.835], [4.84, 6.526, 21.836], [6.589, 5.379, 22.26], [1.136, 8.795, 16.545], [3.091, 9.804, 16.692], [1.684, 0.682, 17.306], [10.092, 0.128, 22.261], [1.342, 1.277, 21.834], [3.82, 6.481, 16.994], [10.116, 8.977, 18.593], [1.153, 7.53, 18.091], [6.59, 3.941, 20.735], [6.837, 1.493, 17.698], [10.092, 3.941, 20.735], [4.434, 0.852, 17.203], [6.586, 3.754, 18.745], [8.313, 9.415, 16.715], [8.353, 7.725, 18.012], [1.344, 5.055, 20.444], [10.063, 5.073, 16.665], [3.087, 7.819, 22.206], [8.34, 2.53, 20.252], [3.059, 4.422, 16.075], [5.183, 4.116, 16.593], [3.916, 5.415, 11.537], [5.593, 6.885, 15.203], [6.858, 9.816, 13.179], [5.051, 2.061, 13.834], [9.807, 1.421, 17.844], [0.834, 7.231, 13.965], [9.956, 6.457, 18.355], [8.855, 9.642, 13.239]]}, "run_times": ["melt and quench of 2 cells with the learned potential PET-MAD, 64 runs (153 atoms): 2,117 to 4,718 s each on 4 vCPUs (AMD EPYC, Intel Xeon).", "r²SCAN relaxation, 128 runs (153 atoms): 93 to 873 s each on 16 vCPUs (AMD EPYC, Intel Xeon).", "HSE06 single point, 4 runs (153 atoms): 339 to 853 s each on 16 vCPUs (AMD EPYC, Intel Xeon)."]}